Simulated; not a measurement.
{"formula": "URu2Si2", "space_group": "I4/mmm", "property": "relaxed structure and ground state", "method": {"name": "PBE0", "program": "dft", "in_general": "The crystal is relaxed with density functional theory in a plane-wave PAW code, using PBE0, a hybrid functional with a quarter of exact exchange, with spin. DFT starts from a learned potential's guess (PET-MAD or PET-OMat) where that lies near the starting structure, and from the starting structure too where the guess goes far. A few collinear magnetic orders are tried wherever a moment survives, and the relaxation keeps the starting symmetry unless such an order lowers it. All this is at 0 K, for perfectly ordered crystals, without zero-point energy, spin–orbit coupling, a Hubbard U or long-range dispersion forces. Here r²SCAN relaxes each crystal first and searches its magnetic orders. PBE0 then relaxes it again on a coarser k-mesh, and its energy is corrected to the usual mesh by the change that r²SCAN shows between the two. In HSE06, where we tested it, that leaves an error of about 2 meV per atom in an insulator, and up to 20 in a metal. Where both functionals give a crystal no moments and a gap of over 0.15 eV, and r²SCAN shows that the coarser mesh displaces its structure, that is corrected in the same way.", "caveats": ["Elemental U has several states of the f electrons in PBE0, and we haven't checked that the lowest is found. So a formation energy is less sure than usual.", "The moments on uranium are the spins alone, without the orbital moment, which opposes the spin and is usually as large or larger. The real moments on uranium, and their order, may be quite different, and in many such metals they vanish."]}, "notes": ["The moments on uranium are the spins alone, without the orbital moment, which opposes the spin and is usually as large or larger. The real moments on uranium, and their order, may be quite different, and in many such metals they vanish.", "Uranium has no stable isotope, so this crystal is radioactive.", "PBE0 began from r²SCAN's result, and ran on a coarser k-mesh. Its energy is corrected to the usual mesh by the change that r²SCAN shows between the two, which in a metal leaves it uncertain by 5 to 20 meV per atom.", "Elemental U has several states of the f electrons in PBE0, and we haven't checked that the lowest is found. So a formation energy is less sure than usual."], "structure": {"cell": {"a": 4.157, "c": 9.526}, "sites": [["U", "2a", 0, 0, 0], ["Ru", "4d", 0, 0.5, 0.25], ["Si", "4e", 0, 0, 0.3672]], "relaxed_in": "PBE0", "starting_structure": "a measured one from the Crystallography Open Database", "before_relaxation": {"space_group": "I4/mmm", "cell": {"a": 4.13, "c": 9.6}, "sites": [["U", "2a", 0, 0, 0], ["Ru", "4d", 0, 0.5, 0.25], ["Si", "4e", 0, 0, 0.371]]}}, "values": {"volume_Å3_per_atom": 16.46, "density_g_per_cm3": 10.02, "formation_energy_eV_per_atom": -1.121, "band_gap_eV": 0.0, "magnetic_order": "ferromagnetic", "net_spin_moment_μB_per_formula_unit": 2.66, "largest_atomic_spin_moment_μB": 2.36}, "measured": ["Measured at an unlisted temperature: a = 4.130 Å and c = 9.600 Å (Burlet et al., Journal of Magnetism and Magnetic Materials 108, 202, 1992; COD 1539916). The relaxed volume is 0.5% larger. In the measured cell, the relaxed fractional coordinates put every atom within 0.04 Å of its measured place."], "notes_on_the_results": {"notes": ["Relaxed URu₂Si₂: space group I4/mmm, 5 atoms in the primitive cell, 16.46 Å³ per atom, 10.02 g/cm³", "Neighbours: U has 8 Ru at 3.16 Å and 8 Si at 3.20 Å [2 more Si at 3.50 Å]. Ru has 4 Si at 2.36 Å, 4 Ru at 2.94 Å and 4 U at 3.16 Å. Si has 4 Ru at 2.36 Å, 1 Si at 2.53 Å and 4 U at 3.20 Å [1 more U at 3.50 Å].", "Formation energy: −1.121 eV per atom, from α-U (space group Cmcm), hcp Ru (space group P6_3/mmc) and Si (space group Fd-3m).", "Magnetism: undecided, since PBE0 can't rank its best parallel and opposed orders. The results here are for the one that is ferromagnetic, with a net moment of 2.66 μB per formula unit (μ₀M = 0.376 T). The moments within atomic spheres, whose radii are about 0.4 of each atom's shortest bond and so grow with it, are U 2.36, Ru −0.07 μB. r²SCAN searched the magnetic orders from seven collinear starts, and its best with opposed spins was then relaxed in PBE0 too. In PBE0 that lies 51 meV per U above parallel spins, give or take 100 on these k-meshes, which is too little to rank them. In r²SCAN itself, the best order with opposed spins lies 0.3 meV per U above parallel spins.", "r²SCAN had relaxed the crystal to 16.57 Å³ per atom.", "Band gap (PBE0): none, so it is a metal."]}, "run_times": {"this_calculation": ["r²SCAN single point, 13 runs: from 7 s (5 atoms, 400 k-points, light settings) to 97 s (20 atoms, 64 k-points, spin-polarised) on 4 vCPUs, summing to 5.8 min.", "r²SCAN single point, 6 runs (spin-polarised): from 15 s (10 atoms, 256 k-points, light settings) to 2.3 min (20 atoms, 288 k-points) on 16 vCPUs, summing to 4.5 min.", "r²SCAN relaxation (5 atoms, 512 k-points, spin-polarised, 6 steps): 57 s on 4 vCPUs (AMD EPYC).", "r²SCAN relaxation, 2 runs (spin-polarised, 4 steps): 72 s (10 atoms, 240 k-points) and 85 s (20 atoms, 120 k-points) on 16 vCPUs (AMD EPYC).", "PBE0 single point, 2 runs (5 atoms, 256 k-points, spin-polarised): 92 s to 3.1 min each on 16 vCPUs (AMD EPYC).", "PBE0 single point, 2 runs (20 atoms, 64 k-points, spin-polarised): 18 to 25 min each on 32 vCPUs (Intel Xeon).", "PBEsol+U single point, 4 runs (spin-polarised): from 4 s (5 atoms, 32 k-points) to 21 s (20 atoms, 12 k-points) on 4 vCPUs (AMD EPYC), summing to 46 s.", "PBEsol+U search for the lowest filling of the orbitals, 2 runs (spin-polarised, light settings): 9 s (5 atoms, 32 k-points) and 24 s (20 atoms, 12 k-points) on 4 vCPUs (AMD EPYC).", "PBE0 relaxation (5 atoms, 256 k-points, spin-polarised, 5 steps): 6.2 min on 16 vCPUs (AMD EPYC).", "PBE0 relaxation (20 atoms, 64 k-points, spin-polarised, 5 steps): 63 min on 32 vCPUs (Intel Xeon).", "Together these used 62 vCPU-hours."]}}